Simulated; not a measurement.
{"formula": "Hf2ZrIrN", "space_group": "Cmcm", "property": "relaxed structure and formation energy", "method": {"name": "r²SCAN", "program": "dft", "known_error": "On compounds other than oxides and halides in our tests, it missed measured formation enthalpies by 0.06 eV per atom and volumes by 1.6% on average. Its competing phases and elements may have used any of our builds. Put on one zero, their energies agreed within 0.13 meV per atom in nine of ten, but about one magnetic run in fifty ended in another state."}, "notes": ["A learned potential took the relaxation's first steps, and DFT finished it. No distortion of lower symmetry was looked for, except any that an order of spins or orbitals brings, so the crystal may be unstable against one.", "The values with spin–orbit coupling rest on a further run, with no atom moved. All the others leave it out.", "The hull is built from a list of measured and predicted phases of these elements, in the same method. Most of those were relaxed by a learned potential and then loosely by DFT, which in a few left the potential's cell as it was.", "In our tests the cohesive energies of 22 transition metals missed by 0.4 eV per atom on average, and a compound carries its elements' errors in proportion.", "The states at the Fermi level are averaged over about 0.1 eV.", "The formation energy is relative to hcp Hf, ω-Zr (lower in r²SCAN than its usual form), fcc Ir and N₂ molecules.", "Our list of phases has no other structure of this formula, so none was compared."], "values": {"formation_energy_eV_per_atom": -1.298, "energy_above_hull_meV_per_atom": 8, "cohesive_energy_eV_per_atom": 7.36, "band_gap_eV": 0.0, "states_at_fermi_level_per_eV_per_atom": 0.42, "unenhanced_sommerfeld_coefficient_mJ_per_K2_per_mol_of_atoms": 1.0, "density_g_per_cm3": 13.16, "volume_Å3_per_atom": 16.52, "magnetic_order": "none", "formation_energy_with_spin_orbit_eV_per_atom": -1.304, "band_gap_with_spin_orbit_eV": 0.0, "states_at_fermi_level_with_spin_orbit_per_eV_per_atom": 0.4, "dimensions_of_bonding": 3, "is_polar": false, "nearest_neighbours_Å": {"Hf–N": 2.27, "Zr–N": 2.3, "Hf–Ir": 2.73}, "neighbours": {"Hf": "2 N at 2.27 Å (92° apart), 3 Ir (2 at 2.73 and 1 at 3.03 Å), 6 Hf at 3.17 to 3.39 Å and 4 Zr (2 at 3.18 and 2 at 3.29 Å)", "Zr": "2 N at 2.30 Å (148° apart), 2 Ir at 2.75 Å, 8 Hf (4 at 3.18 and 4 at 3.29 Å) and 2 Zr at 3.26 Å", "Ir": "6 Hf (4 at 2.73 and 2 at 3.03 Å) and 2 Zr at 2.75 Å", "N": "4 Hf at 2.27 Å and 2 Zr at 2.30 Å [NHf₄Zr₂ octahedron]"}, "shortest_distances_of_other_pairs_Å": {"Ir–Ir": 3.26}, "lowest_mixture_of_other_formulas": [{"formula": "Hf4Ir2N", "space_group": "Fd-3m", "share_of_atoms": 0.7, "formation_energy_eV_per_atom": -1.274, "structure_is_by_analogy": true}, {"formula": "Zr2N", "space_group": "P4_2/mnm", "share_of_atoms": 0.3, "formation_energy_eV_per_atom": -1.38, "structure_is_from": "the Materials Project"}], "energy_above_that_mixture_meV_per_atom": 8}, "structure": {"cell": {"a": 3.262, "b": 11.473, "c": 8.829}, "sites": [["Hf", "8f", 0, 0.3692, 0.0578], ["Zr", "4c", 0, 0.0549, 0.25], ["Ir", "4c", 0, 0.7482, 0.25], ["N", "4a", 0, 0, 0]], "relaxed_in": "r²SCAN", "before_relaxation": {"source": "a calculated one, made by putting other elements into a structure from the Materials Project or the Crystallography Open Database and relaxing it with the learned potential PET-OMat", "space_group": "Cmcm", "cell": {"a": 3.271, "b": 11.544, "c": 8.808}, "sites": [["Hf", "8f", 0, 0.3697, 0.0556], ["Zr", "4c", 0, 0.0531, 0.25], ["Ir", "4c", 0, 0.7491, 0.25], ["N", "4a", 0, 0, 0]]}}, "notes_on_the_results": {"notes": ["No lower state came from starting with parallel or opposed spins."]}, "run_times": {"relaxation_and_ground_state": ["The learned potential PET-MAD, first guess at the structure, which DFT may not use (10 atoms): 10 s on 4 vCPUs (Intel Xeon).", "r²SCAN single point, 12 runs: from 7 s (10 atoms, 192 k-points, light settings) to 2.0 min (20 atoms, 96 k-points, spin-polarised, light settings) on 4 vCPUs, summing to 7.9 min.", "r²SCAN relaxation (10 atoms, 288 k-points, 7 steps): 28 s on 4 vCPUs (AMD EPYC 9R45).", "r²SCAN relaxation (10 atoms, 600 k-points, 6 steps): 14 s on 16 vCPUs (AMD EPYC).", "r²SCAN single point with band energies (10 atoms, 288 k-points, bands at 238 k-points): 34 s on 4 vCPUs (Intel Xeon 6975P-C).", "r²SCAN single point with density of states (10 atoms, 108 k-points, 864-point k-mesh for the density of states): 15 s on 4 vCPUs (AMD EPYC 9R45).", "r²SCAN+SOC single point with density of states (10 atoms, 108 k-points, 864-point k-mesh for the density of states): 8.5 min on 4 vCPUs (AMD EPYC 7R43).", "Together these used 75 vCPU-minutes."]}}